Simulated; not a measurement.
{"formula": "AgCd2GaO4", "space_group": "I-42m", "property": "Seebeck coefficient against doping and temperature", "of": {"carriers": "electrons"}, "method": {"name": "Boltzmann equation at a constant relaxation time, on r²SCAN's bands with spin–orbit coupling", "program": "The DFT code and BoltzTraP2 26.3.1", "known_error": "In our tests on six undoped semimetals at 300 K, it had the wrong sign in four, and missed the measured coefficients by 9 to 177 μV/K. In later tests with the DFT code on ScAs and WSi₂, whose bands overlap by over 1 eV, it had the right signs, and missed their small coefficients by up to 7 μV/K. In our tests on 18 doped crystals with gaps under 1 eV in r²SCAN, it missed 76 measured coefficients by 24 μV/K in the median, and nine in ten by under 100."}, "notes": ["BoltzTraP2 interpolated the bands from 186 k-points that symmetry leaves distinct, and misses further points near the edges by about 1 meV.", "Each mass is that of one parabolic band with as many electrons and the same conductivity or Seebeck coefficient. Those are of the electrons alone, and count the undoped crystal's own among them.", "The values without an axis are for grains of all orientations side by side.", "While one sign of carrier conducts, the coefficient depends on how the relaxation time changes with energy, and not on its length. The second set of values has scattering in proportion to the density of states, which in doped crystals missed measurements by more, nearly always falling short, and sometimes had the wrong sign. Among undoped semimetals it had the measured sign in CoSi, NbP, NbAs, TaAs and ScAs, but on r²SCAN's bands not in Fe₂VAl.", "Doping only moves the Fermi level in the static crystal's bands, which is crude at 10²¹ per cm³. Phonon drag and polarons are left out, and whether the crystal can be so doped or so heated isn't calculated.", "The remaining notes are on the crystal's structure and ground state.", "r²SCAN puts Cu's and Ag's filled d levels too high, so such a compound's gap is typically 0.8 to 1.5 eV too narrow, and can close."], "caution": "Some of these results are doubtful; see the notes after them.", "structure": {"cell": {"a": 5.182, "c": 8.828}, "sites": [["Ag", "2a", 0, 0, 0], ["Cd", "4d", 0, 0.5, 0.25], ["Ga", "2b", 0, 0, 0.5], ["O", "8i", 0.2083, 0.2083, 0.382]], "relaxed_in": "r²SCAN", "starting_structure": "a calculated one, made by putting other elements into a structure from the Materials Project or the Crystallography Open Database and relaxing it with the learned potential PET-OMat"}, "values": {"net_doping_per_cm3": [1e+18, 1e+19, 1e+20, 1e+21], "seebeck_coefficient_microvolt_per_K": {"300 K": [-51, -59, -29, null], "600 K": [-58, -62, -56, null], "900 K": [-66, -67, -72, null]}, "seebeck_coefficient_with_scattering_by_density_of_states_microvolt_per_K": {"300 K": [-38, -30, -7, null], "600 K": [-37, -35, -16, null], "900 K": [-38, -36, -25, null]}, "seebeck_coefficient_by_axis_microvolt_per_K": {"a": {"300 K": [-36, -56, -30, null], "600 K": [-44, -51, -57, null], "900 K": [-53, -56, -71, null]}, "c": {"300 K": [-73, -65, -27, null], "600 K": [-82, -80, -53, null], "900 K": [-89, -88, -73, null]}}, "conductivity_over_relaxation_time_1e18_per_ohm_m_s": {"300 K": [1.9, 2.3, 11, null], "600 K": [4.7, 4.9, 10, null], "900 K": [7.9, 8.1, 12, null]}, "conductivity_over_relaxation_time_by_axis_1e18_per_ohm_m_s": {"a": {"300 K": [1.7, 2.1, 10, null], "600 K": [4.5, 4.7, 10, null], "900 K": [7.8, 8.0, 11, null]}, "c": {"300 K": [2.2, 2.7, 11, null], "600 K": [5.1, 5.4, 11, null], "900 K": [8.3, 8.5, 12, null]}}, "undoped_seebeck_coefficient_microvolt_per_K": {"300 K": -50, "600 K": -57, "900 K": -65}, "undoped_seebeck_coefficient_with_scattering_by_density_of_states_microvolt_per_K": {"300 K": -39, "600 K": -37, "900 K": -38}, "undoped_seebeck_coefficient_by_axis_microvolt_per_K": {"a": {"300 K": -34, "600 K": -43, "900 K": -53}, "c": {"300 K": -74, "600 K": -82, "900 K": -89}}, "undoped_conductivity_over_relaxation_time_1e18_per_ohm_m_s": {"300 K": 1.9, "600 K": 4.6, "900 K": 7.9}, "undoped_conductivity_over_relaxation_time_by_axis_1e18_per_ohm_m_s": {"a": {"300 K": 1.7, "600 K": 4.4, "900 K": 7.7}, "c": {"300 K": 2.2, "600 K": 5.0, "900 K": 8.2}}, "undoped_carriers_of_each_sign_per_cm3": {"300 K": 1.1e+19, "600 K": 3.4e+19, "900 K": 6.9e+19}, "fermi_level_above_the_conduction_band_bottom_eV": {"300 K": [0.12, 0.14, 0.4, null], "600 K": [0.22, 0.23, 0.4, null], "900 K": [0.31, 0.31, 0.41, null]}, "conductivity_mass_in_electron_masses": {"300 K": [0.17, 0.18, 0.27, null], "600 K": [0.22, 0.22, 0.27, null], "900 K": [0.26, 0.26, 0.29, null]}, "seebeck_mass_in_electron_masses": {"300 K": [0.14, 0.14, 0.2, null], "600 K": [0.17, 0.17, 0.21, null], "900 K": [0.2, 0.2, 0.22, null]}, "highest_power_factor_over_relaxation_time_1e10_W_per_m_K2_s": {"300 K": 1.0, "600 K": 3.2, "900 K": 6.5}, "doping_at_that_power_factor_per_cm3": {"300 K": 3e+19, "600 K": 1e+20, "900 K": 2e+20}, "seebeck_coefficient_at_that_power_factor_microvolt_per_K": {"300 K": -53, "600 K": -57, "900 K": -63}, "overlap_of_these_bands_eV": 0.02}, "ground_state": {"method": "r²SCAN", "program": "dft", "energy_above_hull_meV_per_atom": 80, "magnetic_order": "none"}, "notes_on_the_results": {"notes": ["The undoped crystal's own electrons and holes change the coefficient by 10 μV/K or more up to 10¹⁹ per cm³ at 300 K, up to 10¹⁹ at 600 K and up to 10²⁰ at 900 K, and the second set's often at heavier doping and lower temperature too. Those values hang on the overlap, and on giving electrons and holes the same relaxation time. r²SCAN can close a real gap. HSE06 gives these bands a gap of 1.07 eV.", "The bands have an overlap of 0.02 eV, against a gap or overlap of under 0.05 eV without spin–orbit coupling. A narrow gap or an overlap can change much with the method, and these results with it.", "Within 0.3 eV of their bottom, the conduction bands have minima at Γ (one valley).", "If the real crystal has a gap, even HSE06 may leave it too narrow or closed, since the structure was relaxed without one, which can move the bonds that set it.", "The undoped values hang on the overlap, and the coefficient above all on the assumption that electrons and holes have the same relaxation time.", "A null Seebeck coefficient at one doping is where the Fermi level would lie over 0.5 eV beyond the overlap, which wasn't calculated.", "The highest power factor is sought among the dopings of 10¹⁷ to 10²¹ per cm³ that give the coefficient the carriers' own sign, and leave the Fermi level within 0.5 eV of the overlap. At 900 K it is still rising at one of those limits. At 300, 600 and 900 K its coefficient is under 100 μV/K in size, so the carriers' own conduction of heat would leave a poor thermoelectric."]}, "run_times": {"this_property": ["r²SCAN+SOC single point with band energies, 4 runs (8 atoms, 432 k-points): from 18 s (bands at 16 k-points) to 29 s (bands at 154 k-points) on 16 vCPUs (AMD EPYC), summing to 86 s.", "BoltzTraP2, band interpolation and Boltzmann transport (8 atoms, 10 bands, 186 irreducible k-points): 17 s on 4 vCPUs (AMD EPYC).", "BoltzTraP2, band interpolation and search for valleys (8 atoms, 10 bands, 186 irreducible k-points): 11 s on 4 vCPUs (AMD EPYC).", "Together these used 25 vCPU-minutes."]}}